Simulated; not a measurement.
{"formula": "ScPtSi", "space_group": "Pnma", "property": "surface energy and work function", "of": {"face": "(1 0 1)", "termination": "Sc2PtSi, with Pt at 0.86 Å beneath it as cut"}, "method": {"name": "r²SCAN on a slab", "program": "dft", "known_error": "In our r²SCAN tests, work functions were 0.2 eV too low on average and up to 0.7 (37 faces of 16 crystals), and five elements' mean surface energies within 21% of measurement; compounds' are untested."}, "notes": ["The surface stress is rough: in our test on one face of a metal, it went from 0.8 to 1.9 N/m with the mesh and the thickness.", "The cut breaks 14.8 Sc–Pt (2.86 to 3.00 Å), 14.8 Sc–Sc (3.38 to 3.58 Å), 14.8 Sc–Si (2.96 to 3.00 Å) and 4.9 Pt–Si (2.46 Å) bonds per nm², for the two new faces together.", "The slab is bare and stoichiometric. A learned potential (PET-OMat) chose its cut and starting positions, from which r²SCAN relaxed it. A reconstruction may have been missed, and no other thickness was tried.", "The values leave out spin–orbit coupling."], "structure": {"cell": {"a": 6.608, "b": 4.139, "c": 7.271}, "sites": [["Sc", "4c", 0.0023, 0.25, 0.2012], ["Pt", "4c", 0.2995, 0.25, 0.9159], ["Si", "4c", 0.1913, 0.25, 0.5923]], "relaxed_in": "r²SCAN", "starting_structure": "a calculated one from the Materials Project", "slab": {"atoms": 36, "thickness_A": 14.7, "surface_cell": {"a": 4.14, "b": 9.83, "gamma": 90.0}}}, "values": {"surface_energy_J_per_m2": 1.52, "work_function_eV": 3.55, "tensile_surface_stress_averaged_over_directions_N_per_m": 0.3, "outer_atoms_move_out_from_slab_middle_A": {"Pt": -0.29, "Si": -0.06, "Sc": -0.11}}, "ground_state": {"method": "r²SCAN", "program": "dft", "energy_above_hull_meV_per_atom": 0, "magnetic_order": "none"}, "run_times": {"this_property": ["The learned potential PET-OMat, first guess at the structure, which DFT may not use (12 atoms): 9 s on 4 vCPUs (Intel Xeon).", "The learned potential PET-OMat, screening and relaxations of candidate slabs, 3 runs (at most 112 atoms): from 42 s (1 face) to 3.4 min (14 faces) on 16 vCPUs (Intel Xeon), summing to 4.8 min.", "r²SCAN relaxation in a fixed cell, 5 runs (cell with vacuum): from 28 s (24 atoms, 45 k-points, 6 steps) to 65 s (48 atoms, 25 k-points, 5 steps) on 16 vCPUs (AMD EPYC), summing to 4.2 min.", "r²SCAN single point, 9 runs: from 12 s (12 atoms, 1,134 k-points) to 71 s (48 atoms, 56 k-points, cell with vacuum) on 16 vCPUs (AMD EPYC), summing to 5.8 min.", "Together these used 4.0 vCPU-hours.", "These runs were for 5 cuts of its faces together."]}}